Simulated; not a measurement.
{"material": "GaN with Cr on 16.7% of the cation sites, stress-free", "series": ["GaN with 8 X on cation sites, in a cell of 48 formula units, stress-free: the element X changes", "GaN with n Cr on cation sites, in a cell of 48 formula units, stress-free: the number n changes"], "method": "Plane-wave PAW DFT in our DFT code, with static nuclei, in a neutral periodic cell of 48 formula units, Ga40Cr8N48. Structures were searched with the learned potential PET-MAD, which also proposed the steps, and relaxed on r²SCAN+rVV10's forces at the k-point (¼, ¼, ¼). Values in r²SCAN, PBEsol and LDA are each relaxed again in that functional, on its own lattice, and HSE06's are single points on the r²SCAN+rVV10 structures. Energies, gaps and charges are taken on four k-points that include Γ, after a search for lower electronic states, which also tries spin in the main method, and in the others if the gap is narrow. A gap is between the last filled and the first empty level there, a defect's included. The smooth cutoff is centred at 570 eV, or 510 eV in HSE06. The cell's size and c/a are free, and it keeps its hexagonal or cubic shape. The cations are in one fixed quasi-random arrangement. The moments of Cr start high and parallel, and there is no Hubbard U. The search for lower states seldom changes that order, though opposed moments can lie lower, and by unlike amounts in different structures. Coordinations are Hoppe's effective ones, with their weighted bond lengths. The layered structure is the wurtzite's own cell, relaxed with each column's mean buckling held at zero, so it needn't be a minimum. Rock salt and zinc blende have a quasi-random arrangement of their own. Two cells' levels are lined up by the mean electrostatic potential at their N atoms. There is no vibrational, surface or interface energy.", "known_errors": ["The checks against measurements give mean differences, for r²SCAN+rVV10 unless another method is named. Our marks were set beforehand. A value's is in brackets, and changes between compositions or stresses have to be within 50% of their size, with 80% going the right way.", "The lattice constant a, against AlScN and GaScN films: 0.8% off on 13 values (mark 1%); the changes are 31% off; 9 of 9 go the right way. This met our marks.", "The ratio c/a, against AlScN, AlBN, GaScN and ZnMgO films: 0.9% off on 20 values (mark 1.5%); the changes are 33% off; 12 of 12 go the right way. This met our marks.", "The HSE06 gap, against AlScN, AlBN, AlYN and ZnMgO films: 12% off on 13 values (mark 10%); the changes are 39% off; 7 of 8 go the right way. This missed our marks.", "The dopant's share past which rock salt is lower than wurtzite, against where it first appears in films: 33% off on 4 values (mark 25%). This missed our marks. It's 49% against 35 to 40% in AlScN, 37% against 58% in ZnMgO, and 19% against 30% in AlCrN.", "Other dopants weren't checked, nor the effects of vacancies or strain.", "VASP's r²SCAN+rVV10 differs by 1% on 7 energies (of 339 meV per formula unit on average).", "In undoped crystals, on 33 energies (of 350 meV per formula unit on average), the differences from the RPA are 3% for r²SCAN+rVV10, 5% for r²SCAN, 9% for PBEsol, 6% for LDA and 4% for HSE06.", "A doped cell's stress-free phases are searched twice, the second time harder. So a lower form may remain.", "Another quasi-random arrangement of the dopants changed 36 energies between phases by 5% on average, and 27 meV per formula unit at most."], "doubts": ["Some of these results are doubtful; see the notes after them."], "energy_over_the_wurtzite_phase_meV_per_formula_unit": {"layered hexagonal (held flat)": {"r²SCAN+rVV10": 335.7, "r²SCAN": 345.2, "PBEsol": 335.0, "LDA": 347.4, "HSE06": 327.1, "methods_agree_on_the_sign": "yes"}, "rock salt": {"r²SCAN+rVV10": 506.4, "r²SCAN": 563.5, "PBEsol": 532.3, "LDA": 545.9, "HSE06": 544.2, "methods_agree_on_the_sign": "yes"}, "zinc blende": {"r²SCAN+rVV10": -1.2, "r²SCAN": -0.2, "PBEsol": -14.3, "LDA": -23.3, "HSE06": 9.4, "methods_agree_on_the_sign": "no"}}, "lowest_of_these": {"r²SCAN+rVV10": "zinc blende or wurtzite (within 2 meV)", "r²SCAN": "zinc blende or wurtzite (within 2 meV)", "PBEsol": "zinc blende", "LDA": "zinc blende", "HSE06": "wurtzite"}, "changes": {"from": "GaN, stress-free", "the layered hexagonal (held flat) phase's energy over the wurtzite phase's, in meV per formula unit": {"r²SCAN+rVV10": -154.5, "r²SCAN": -150.2, "PBEsol": -133.1, "LDA": -139.6, "HSE06": -162.6, "methods_agree_on_the_sign": "yes"}, "the rock salt phase's energy over the wurtzite phase's, in meV per formula unit": {"r²SCAN+rVV10": -384.9, "r²SCAN": -383.6, "PBEsol": -328.2, "LDA": -334.7, "HSE06": -410.9, "methods_agree_on_the_sign": "yes"}, "the zinc blende phase's energy over the wurtzite phase's, in meV per formula unit": {"r²SCAN+rVV10": -14.9, "r²SCAN": -14.2, "PBEsol": -25.9, "LDA": -34.1, "HSE06": -9.5, "methods_agree_on_the_sign": "yes"}, "the wurtzite phase's gap, in eV": {"r²SCAN+rVV10": -2.12, "r²SCAN": -2.11, "PBEsol": -1.89, "LDA": -2.13, "HSE06": -1.91, "methods_agree_on_the_sign": "yes"}, "the wurtzite phase's last filled and first empty levels, in eV": {"HSE06": [1.76, -0.15]}}, "phases": {"wurtzite": {"search": "PET-MAD relaxed 51 starts, of which 51 kept this phase, and r²SCAN+rVV10 refined 2.", "r²SCAN+rVV10": {"a_A": 3.194, "c_A": 5.146, "c_over_a": 1.611, "mean_u": 0.3793, "least_and_most_buckling_of_a_column_A": [0.6, 0.64], "volume_per_cation_site_A3": 22.73, "by_element": {"Ga": {"coordination": 4.0, "bond_A": 1.945, "bader_charge_e": 1.66}, "Cr": {"coordination": 4.0, "bond_A": 1.956, "bader_charge_e": 1.57}, "N": {"coordination": 4.0, "bond_A": 1.947, "bader_charge_e": -1.65}}, "moment_muB": 24.0}, "r²SCAN": {"a_A": 3.201, "c_A": 5.157}, "PBEsol": {"a_A": 3.188, "c_A": 5.172}, "LDA": {"a_A": 3.157, "c_A": 5.129}, "gap_eV": {"r²SCAN+rVV10": 0.25, "r²SCAN": 0.25, "PBEsol": 0.0, "LDA": 0.0, "HSE06": 1.35}}, "layered hexagonal (held flat)": {"r²SCAN+rVV10": {"a_A": 3.345, "c_A": 4.523, "c_over_a": 1.352, "mean_u": 0.5, "least_and_most_buckling_of_a_column_A": [0.0, 0.0], "volume_per_cation_site_A3": 21.92, "by_element": {"Ga": {"coordination": 3.9, "bond_A": 1.966, "bader_charge_e": 1.71}, "Cr": {"coordination": 4.7, "bond_A": 2.024, "bader_charge_e": 1.6}, "N": {"coordination": 4.0, "bond_A": 1.976, "bader_charge_e": -1.69}}, "moment_muB": 24.0}, "r²SCAN": {"a_A": 3.348, "c_A": 4.553}, "PBEsol": {"a_A": 3.345, "c_A": 4.54}, "LDA": {"a_A": 3.315, "c_A": 4.495}, "gap_eV": {"r²SCAN+rVV10": 0.5, "r²SCAN": 0.5, "PBEsol": 0.0, "LDA": 0.0, "HSE06": 1.85}, "last_filled_and_first_empty_levels'_shifts_from_the_wurtzite_phase_eV": {"HSE06": [-0.74, -0.25]}}, "rock salt": {"search": "PET-MAD relaxed 51 starts, of which 51 kept this phase, and r²SCAN+rVV10 refined 2.", "r²SCAN+rVV10": {"a_A": 4.204, "volume_per_cation_site_A3": 18.58, "by_element": {"Ga": {"coordination": 6.0, "bond_A": 2.103, "bader_charge_e": 1.76}, "Cr": {"coordination": 6.0, "bond_A": 2.099, "bader_charge_e": 1.63}, "N": {"coordination": 6.0, "bond_A": 2.102, "bader_charge_e": -1.74}}, "moment_muB": 24.0}, "r²SCAN": {"a_A": 4.213}, "PBEsol": {"a_A": 4.21}, "LDA": {"a_A": 4.172}, "gap_eV": {"r²SCAN+rVV10": 1.23, "r²SCAN": 1.22, "PBEsol": 0.1, "LDA": 0.0, "HSE06": 2.36}, "last_filled_and_first_empty_levels'_shifts_from_the_wurtzite_phase_eV": {"HSE06": [-1.5, -0.49]}}, "zinc blende": {"search": "PET-MAD relaxed 51 starts, of which 51 kept this phase, and r²SCAN+rVV10 refined 2.", "r²SCAN+rVV10": {"a_A": 4.494, "volume_per_cation_site_A3": 22.7, "by_element": {"Ga": {"coordination": 4.0, "bond_A": 1.945, "bader_charge_e": 1.65}, "Cr": {"coordination": 4.0, "bond_A": 1.95, "bader_charge_e": 1.55}, "N": {"coordination": 4.0, "bond_A": 1.946, "bader_charge_e": -1.63}}, "moment_muB": 24.0}, "r²SCAN": {"a_A": 4.504}, "PBEsol": {"a_A": 4.495}, "LDA": {"a_A": 4.451}, "gap_eV": {"r²SCAN+rVV10": 0.1, "r²SCAN": 0.11, "PBEsol": 0.0, "LDA": 0.0, "HSE06": 1.28}, "last_filled_and_first_empty_levels'_shifts_from_the_wurtzite_phase_eV": {"HSE06": [0.13, 0.06]}}}, "r²SCAN+rVV10_structure_of_the_wurtzite_phase": {"cell_A": [[9.582, 0.0, 0.0], [0.0, 11.065, 0.0], [0.0, 0.0, 10.292]], "fractional_positions": {"Ga": "0.9999 0.0004 0.0011; 0.1683 0.2484 0.0014; 0.0030 0.1651 0.2523; 0.1663 0.4151 0.2522; 0.9971 0.0002 0.5019; 0.1689 0.2490 0.5018; 0.0000 0.1657 0.7508; 0.1598 0.4119 0.7539; 0.0001 0.5012 0.0015; 0.1675 0.7493 0.0002; 0.0011 0.6675 0.2516; 0.1652 0.9140 0.2506; 0.0011 0.4989 0.4999; 0.1622 0.7514 0.5029; 0.0007 0.6666 0.7507; 0.1665 0.9166 0.7505; 0.3310 0.9989 0.0017; 0.5012 0.2499 0.9994; 0.3348 0.1671 0.2513; 0.4973 0.4142 0.2539; 0.5024 0.2498 0.5026; 0.3352 0.1657 0.7496; 0.3324 0.4990 0.9993; 0.4960 0.7483 0.9961; 0.5024 0.9211 0.2497; 0.5055 0.7545 0.5000; 0.4979 0.9167 0.7484; 0.8371 0.2508 0.0017; 0.6688 0.1670 0.2502; 0.6693 0.0025 0.5029; 0.8352 0.2506 0.4993; 0.6691 0.1684 0.7515; 0.8330 0.4171 0.7505; 0.6653 0.4994 0.9964; 0.8338 0.7509 0.0020; 0.8336 0.9175 0.2498; 0.6669 0.5014 0.4992; 0.8337 0.7503 0.4991; 0.6680 0.6672 0.7501; 0.8340 0.9161 0.7510", "Cr": "0.3306 0.9977 0.4942; 0.4932 0.4212 0.7448; 0.3423 0.6652 0.2527; 0.3325 0.5096 0.5025; 0.3347 0.6567 0.7419; 0.6634 0.9998 0.9941; 0.8297 0.4180 0.2458; 0.6615 0.6661 0.2448", "N": "0.0010 0.0000 0.1897; 0.1682 0.2491 0.1904; 0.0014 0.1663 0.4407; 0.1683 0.4143 0.4407; 0.9990 0.0002 0.6907; 0.1668 0.2478 0.6907; 0.0015 0.1668 0.9401; 0.1647 0.4152 0.9420; 0.9983 0.4998 0.1919; 0.1687 0.7478 0.1903; 0.9997 0.6649 0.4403; 0.1576 0.9146 0.4393; 0.9995 0.4993 0.6894; 0.1648 0.7517 0.6906; 0.9994 0.6668 0.9403; 0.1654 0.9165 0.9401; 0.3323 0.0003 0.1921; 0.5015 0.2492 0.1892; 0.3374 0.1674 0.4410; 0.4996 0.4162 0.4418; 0.3321 0.9995 0.6850; 0.5025 0.2478 0.6916; 0.3347 0.1653 0.9397; 0.4992 0.4160 0.9376; 0.3329 0.4975 0.1897; 0.5004 0.7553 0.1883; 0.3347 0.6748 0.4372; 0.5060 0.9215 0.4392; 0.3252 0.4941 0.6910; 0.5044 0.7518 0.6878; 0.3310 0.6639 0.9376; 0.4924 0.9126 0.9378; 0.6685 0.0021 0.1846; 0.8377 0.2497 0.1918; 0.6692 0.1676 0.4394; 0.8333 0.4170 0.4338; 0.6677 0.0010 0.6929; 0.8352 0.2511 0.6889; 0.6722 0.1698 0.9417; 0.8341 0.4178 0.9410; 0.6665 0.4986 0.1915; 0.8355 0.7510 0.1908; 0.6670 0.6673 0.4351; 0.8322 0.9171 0.4394; 0.6715 0.5019 0.6883; 0.8347 0.7504 0.6891; 0.6665 0.6669 0.9411; 0.8344 0.9176 0.9408"}}, "notes_on_the_results": {"doubts": ["In the rock salt phase our DFT code warned of lower_energy_magnetic_state.", "The cell's net moment differs between the zinc blende phase and the wurtzite phase, at 22 against 24 μB in LDA, so the energy between them includes a change of spins.", "In r²SCAN+rVV10 the zinc blende phase has almost no gap, for which these k-points are few."]}, "run_times": ["one phase's search with PET-MAD, and its r²SCAN+rVV10 relaxations in our DFT code, 6 runs (96 atoms): 230 to 2,615 s each on 8 vCPUs (AMD EPYC 9755, Intel Xeon).", "one route's r²SCAN+rVV10 relaxations and elastic bands in our DFT code, with starts and steps from PET-MAD (96 atoms): 12,585 s on 8 vCPUs (AMD EPYC 9755).", "r²SCAN+rVV10 single points in our DFT code, with a search for lower electronic states and Bader charges (96 atoms): 2,490 s on 8 vCPUs (AMD EPYC 9755).", "the phases, bands and saddle relaxed again in r²SCAN, in our DFT code, with steps from PET-MAD (96 atoms): 2,846 s on 8 vCPUs (AMD EPYC 9755).", "r²SCAN single points in our DFT code, with a search for lower electronic states (96 atoms): 2,243 s on 8 vCPUs (AMD EPYC 9755).", "the phases, bands and saddle relaxed again in PBEsol, in our DFT code, with steps from PET-MAD (96 atoms): 8,164 s on 8 vCPUs (AMD EPYC 9755).", "PBEsol single points in our DFT code, with a search for lower electronic states (96 atoms): 844 s on 8 vCPUs (AMD EPYC 9755).", "the phases, bands and saddle relaxed again in LDA, in our DFT code, with steps from PET-MAD (96 atoms): 4,142 s on 8 vCPUs (AMD EPYC 9755).", "LDA single points in our DFT code, with a search for lower electronic states (96 atoms): 1,141 s on 8 vCPUs (AMD EPYC 9755).", "HSE06 single points in our DFT code, with a search for lower electronic states (96 atoms): 161 s on one H100."]}